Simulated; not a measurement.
{"formula": "Li2LaTbO2Se2", "space_group": "P4mm", "property": "relaxed structure and formation energy", "method": {"name": "r²SCAN", "program": "our DFT code", "known_error": "On compounds of trivalent lanthanides with 4f in the core in our tests, it missed measured volumes by 1.5% and five formation enthalpies by 0.1 eV per atom on average. Its competing phases and elements may have used any of our builds. Put on one zero, their energies agreed within 0.13 meV per atom in nine of ten, but about one magnetic run in fifty ended in another state."}, "notes": ["A learned potential took the relaxation's first steps, and DFT finished it. No distortion of lower symmetry was looked for, except any that an order of spins or orbitals brings, so the crystal may be unstable against one.", "The hull is built from a list of measured and predicted phases of these elements, in the same method. Most of those were relaxed by a learned potential and then loosely by DFT, which in a few left the potential's cell as it was.", "A label such as Se1 counts that element's sites, in the structure's order.", "Our list of phases has no other structure of this formula, so none was compared.", "Tb is calculated as trivalent, with its 4f electrons held in the core, so their moment and levels are left out. Its PAW file is pslibrary's, regenerated with an added f projector that was set by agreement with VASP.", "Holding 4f in the core leaves false steps in formation energy from one lanthanide to the next. In our tests against measurement, and relative to La₂O₃, the sesquioxides in plain r²SCAN are bound too weakly by 0.4 eV for each Pr, 0.25 for Nd and 0.1 for Sm, and too strongly by up to 0.1 for Tb to Er and 0.2 for Tm. Gd's and Lu's, with 4f in the valence, are 0.15 and 0.2 too weak on that scale. The steps are smaller in alloys. The energy above the hull mostly cancels these steps. A frozen 4f shell overstates the lanthanides' contraction. In our r²SCAN tests against measured cells, insulators' volumes were typically 2% too large with Pr or Nd and 1 to 2% too small with Dy to Tm, against 0.5% too large with Y, La or Lu. Tb's filled 4f level can really lie above the anions' bands, and narrow the gap greatly. Tb₂O₃'s measured optical gap is 3.8 eV (quoted by Gillen et al., arXiv:1208.0503), while in our test HSE06 gave 5.1 with Tb's 4f shell frozen.", "The gap in r²SCAN is usually too narrow, unless a real 4f level lies inside it."], "structure": {"cell": {"a": 3.998, "c": 9.015}, "sites": [["Li", "2c", 0.5, 0, 0], ["La", "1a", 0, 0, 0.373], ["Tb", "1b", 0.5, 0.5, 0.6316], ["O", "2c", 0.5, 0, 0.5132], ["Se", "1a", 0, 0, 0.8276], ["Se", "1b", 0.5, 0.5, 0.1755]], "relaxed_in": "r²SCAN", "before_relaxation": {"source": "a calculated one from the Open Quantum Materials Database", "space_group": "P4mm", "cell": {"a": 4.002, "c": 8.989}, "sites": [["Li", "2c", 0.5, 0, 0], ["La", "1a", 0, 0, 0.3701], ["Tb", "1b", 0.5, 0.5, 0.6299], ["O", "2c", 0.5, 0, 0.5102], ["Se", "1a", 0, 0, 0.827], ["Se", "1b", 0.5, 0.5, 0.1762]]}}, "values": {"formation_energy_eV_per_atom": -2.67, "energy_above_hull_meV_per_atom": 21, "band_gap_eV": 3.11, "gap_is_direct": false, "least_direct_gap_eV": 3.14, "density_g_per_cm3": 5.78, "volume_Å3_per_atom": 18.01, "magnetic_order_without_4f_moments": "none", "dimensions_of_bonding": 3, "is_polar": true, "nearest_neighbours_Å": {"Tb–O": 2.27, "La–O": 2.36, "Li–Se": 2.53}, "neighbours": {"Li": "4 Se (2 at 2.53 and 2 at 2.55 Å) [LiSe₄ tetrahedron, angles 103 to 112°]", "La": "4 O at 2.36 Å and 4 Se at 3.34 Å [LaO₄Se₄ square antiprism; 1 more Se at 4.10 Å]", "Tb": "4 O at 2.27 Å and 4 Se at 3.33 Å", "O": "2 Tb at 2.27 Å and 2 La at 2.36 Å", "Se1": "4 Li at 2.53 Å and 4 Tb at 3.33 Å", "Se2": "4 Li at 2.55 Å and 4 La at 3.34 Å"}, "shortest_distances_of_other_pairs_Å": {"Li–Li": 2.83, "La–Tb": 3.66, "Li–Tb": 3.88, "Li–La": 3.91, "La–La": 4.0, "Tb–Tb": 4.0}, "lowest_mixture_of_other_formulas": [{"formula": "LiLaOSe", "space_group": "P4/nmm", "share_of_atoms": 0.5, "formation_energy_eV_per_atom": -2.692, "structure_is_from": "OQMD"}, {"formula": "Tb2O2Se", "space_group": "P-3m1", "share_of_atoms": 0.312, "formation_energy_eV_per_atom": -3.445, "structure_is_from": "the Materials Project"}, {"formula": "Li2Se", "space_group": "Fm-3m", "share_of_atoms": 0.188, "formation_energy_eV_per_atom": -1.429, "structure_is_from": "the Materials Project"}], "energy_above_that_mixture_meV_per_atom": 21}, "notes_on_the_results": {"notes": ["Through its 4 Se, Li shares edges with 4 Li, 2 La and 2 Tb, and corners with 4 Li (Li–Se–Li 103 to 104°), 4 La and 4 Tb. Through its 4 O and 4 Se, La shares faces with 4 La, edges with 4 Li and 4 Tb, and corners with 8 Li and 4 La. Through its 4 O and 4 Se, Tb shares faces with 4 Tb, edges with 4 Li and 4 La, and corners with 8 Li and 4 Tb.", "The formation energy is relative to bcc Li, double hcp La, hcp Tb (taken without spin, though weak 5d moments would lower that metal by about 20 meV per atom in r²SCAN with 4f frozen), O₂ molecules and trigonal Se.", "No moments survive from a start with parallel spins.", "The band gap is indirect, from Γ to M. The least direct gap lies at Γ."]}, "run_times": {"relaxation_and_ground_state": ["The learned potential PET-OMat, first guess at the structure, which DFT may not use (8 atoms): 8 s on 4 vCPUs (AMD EPYC).", "Our DFT code, r²SCAN single point, 2 runs (8 atoms): 10 s (64 k-points, spin-polarised) and 12 s (256 k-points) on 4 vCPUs (Intel Xeon).", "Our DFT code, r²SCAN relaxation (8 atoms, 64 k-points, 6 steps): 15 s on 4 vCPUs (Intel Xeon).", "Our DFT code, r²SCAN single point with band energies, 2 runs (8 atoms, 64 k-points): 8 s (bands at 6 k-points) and 14 s (bands at 63 k-points) on 4 vCPUs (Intel Xeon).", "Together these used 4.5 vCPU-minutes."]}}